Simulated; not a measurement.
{"reaction": "SnH3Cl → SnH2Cl + H", "what": "Loss of H from chlorotrihydridotin as a radical, in the gas", "about": "Each species is calculated as one uncharged molecule in vacuum, in its lowest form found, whatever its form in a real solid, liquid or vapour. Molecules are chosen to fill series, and some have never been made.", "series": ["Loss of H from MH3Cl as a radical, in the gas", "Loss of X from SnClX3 as a radical, in the gas", "Loss of H from SnH3Z as a radical, in the gas", "Loss of H from SnHₙCl₄₋ₙ as a radical, in the gas"], "method": {"program": "The DFT code, in Gaussian basis sets, with all electrons and scalar relativity (X2C).", "structures": "Shapes, conformers and spins were searched with the learned potential OrbMol-v2. The lowest few of each spin were then relaxed in PBE0-D3(BJ), which also gave the harmonic vibrations. That used x2c-TZVPPall on C and H, and the energies' basis on other atoms.", "energies": "Single points on those structures, each with a search for lower electronic states, in x2c-TZVPPall (quadruple zeta from K on) with added diffuse functions, and with no counterpoise correction. Open shells are unrestricted, and so is a singlet where that lowers it. Each species has the spin that is lowest in ωB97M-V, which is the main method. ωB97M(2) is a double hybrid.", "CCSD(T)": "On restricted Hartree–Fock orbitals, in x2c-TZVPPall, plus MP2's change on going to x2c-QZVPPall with added diffuse functions. Hf to Hg instead have cc-pwCVTZ-PP and cc-pwCVQZ-PP, with core potentials. The valence is correlated, with any shells just under it, and the rest is frozen. It isn't extrapolated to a complete basis.", "thermal_terms": "An ideal gas at 1 bar, of rigid rotors with PBE0-D3(BJ)'s unscaled harmonic vibrations. The entropy of modes under about 100 cm⁻¹ is damped by Grimme's formula. Only one conformer counts, so entropies and free energies of floppy molecules are rough. All the methods share these terms, and the spin–orbit shift.", "charges_and_bond_orders": "Intrinsic charges and spin populations come from the DFT code's own form of intrinsic atomic orbitals, and bond orders are Wiberg–Mayer indices in similar orbitals.", "spin_orbit_coupling": "Its shift is that of self-consistent two-component PBE0, in a triple-zeta basis with spin–orbit core potentials on heavy atoms. A light degenerate radical has its first-order lowering instead, and a free F, Cl or Br atom has its hydride's shift plus that lowering (an atom's from the DFT code's built-in PBE atom)."}, "check_against_measurements": "On 36 measured main-group bond enthalpies (nearly all to H, halogens or alkyls, and none of them to Ga or In), ωB97M-V is off by a mean of 10 kJ/mol (3.1%), and passes the marks that were set beforehand. Its changes between like molecules are 18% off, and 40 of the 40 clear ones have the right sign. The other methods' mean errors are PBE0-D3(BJ) 4.7% on 39, r²SCAN-D4 5.4% on 39, ωB97M(2) 3.3%, CCSD(T) 3.3% on 38. Cases that the two ωB97M functionals were probably fitted to don't count for those.", "check_of_the_search": "Of 139 random reactions that were searched again, with 2.5 times the effort and other random starts, 0 of 263 species and 2 of 32 saddles came out over 4 kJ/mol lower. The largest fall in a barrier was 41 kJ/mol (13%). The reaction enthalpies moved by a mean of 0.1 kJ/mol (0.04%). That leaves out 1 whose repeat hadn't ended.", "products_less_reactants": {"enthalpy_at_298_K_kJ_per_mol": {"ωB97M-V": 310.4, "PBE0-D3(BJ)": 298.8, "r²SCAN-D4": 298.3, "ωB97M(2)": 313.9, "CCSD(T)": 314.4}, "agreement": "The 5 values agree on its sign. They span 16 kJ/mol, or 5% of ωB97M-V's.", "its_parts_kJ_per_mol": {"ωB97M-V electronic energy": 326.5, "spin–orbit shift": -0.2, "PBE0-D3(BJ) zero-point energy": -21.4, "heating to 298 K": 5.5}, "PBE0-D3(BJ)_entropy_at_298_K_J_per_mol_K": 125, "ωB97M-V_Gibbs_energy_at_1_bar_kJ_per_mol": {"298 K": 273, "500 K": 247, "700 K": 221}, "D3(BJ)_dispersion's_part_of_PBE0's_value_kJ_per_mol": 1.2}, "the_broken_bond_in_PBE0-D3(BJ)": {"ligand": "H", "distances_Å": {"Sn–H": 1.702}, "bond_order": 0.93, "relaxed_force_constant_N_per_m": 226, "ligand's_intrinsic_charge_e": -0.13, "ligand's_Bader_charge_e": -0.32, "electronic_energy_to_part_the_unrelaxed_fragments_kJ_per_mol": 315, "their_relaxation_afterwards_kJ_per_mol": {"the rest": -1, "the ligand": 0}}, "ceilings_on_the_rate": {"method": "A rough ceiling, as no path was searched: the equilibrium constant, times the rate at which the two products would rejoin if every collision of hard spheres 5 Å across did so, and at most kT/h. A barrier to rejoining, a change of spin or the need to line up makes the real rate lower, perhaps by powers of ten. It's the forward rate alone, in the high-pressure limit, so a small molecule at a reactor's pressure can be far slower, and a surface far faster. The rates aren't checked against measurements, and an error of 10 kJ/mol changes one 8-fold at 300 °C. The methods share their entropies, whose error can be tenfold too, and isn't in the spread.", "200 °C": {"log10_of_the_rate_per_s": {"ωB97M-V": -17.1, "PBE0-D3(BJ)": -15.8, "r²SCAN-D4": -15.8, "ωB97M(2)": -17.5, "CCSD(T)": -17.5}, "spread_across_methods_in_powers_of_ten": 1.8, "in_ωB97M-V": {"set_by": "the products' parting", "ΔH_kJ_per_mol": 312, "log10_of_the_prefactor_of_exp(−ΔH/RT)_per_s": 17.4}}, "300 °C": {"log10_of_the_rate_per_s": {"ωB97M-V": -11.1, "PBE0-D3(BJ)": -10.1, "r²SCAN-D4": -10.0, "ωB97M(2)": -11.4, "CCSD(T)": -11.5}, "spread_across_methods_in_powers_of_ten": 1.5, "in_ωB97M-V": {"set_by": "the products' parting", "ΔH_kJ_per_mol": 313, "log10_of_the_prefactor_of_exp(−ΔH/RT)_per_s": 17.4}}, "400 °C": {"log10_of_the_rate_per_s": {"ωB97M-V": -6.9, "PBE0-D3(BJ)": -6.0, "r²SCAN-D4": -6.0, "ωB97M(2)": -7.2, "CCSD(T)": -7.2}, "spread_across_methods_in_powers_of_ten": 1.3, "in_ωB97M-V": {"set_by": "the products' parting", "ΔH_kJ_per_mol": 314, "log10_of_the_prefactor_of_exp(−ΔH/RT)_per_s": 17.4}}}, "species": [{"species": "SnH3Cl", "name": "chlorotrihydridotin", "formula": "H3ClSn", "spin": "singlet", "starts_relaxed": {"by the learned potential": 16, "by DFT, until clearly higher": 3}, "in_PBE0-D3(BJ)": {"bonds_to_the_centre": [{"ligand": "H", "count": 3, "distances_Å": {"Sn–H": 1.702}, "bond_order": 0.93, "relaxed_force_constant_N_per_m": 226, "ligand's_intrinsic_charge_e": -0.13}, {"ligand": "Cl", "count": 1, "distances_Å": {"Sn–Cl": 2.336}, "bond_order": 0.83, "relaxed_force_constant_N_per_m": 219, "ligand's_intrinsic_charge_e": -0.41}], "angles_degrees": {"Cl–Sn–H": [106], "H–Sn–H": [113]}, "centre's_charge_e": {"intrinsic": 0.81, "Bader": 1.57}, "dipole_moment_D": 2.49, "highest_filled_level_eV": -8.65, "orbital_gap_eV": 7.62, "zero_point_energy_kJ_per_mol": 55.9, "entropy_at_298_K_J_per_mol_K": 276, "strongest_harmonic_infrared_bands_[cm⁻¹,km/mol]": [[369, 56], [484, 41], [698, 303], [1972, 324]], "atoms_Å": "Sn 0.000 0.000 0.000; H 1.178 -0.951 -0.776; H 0.432 1.644 0.083; H -0.467 -0.635 1.508; Cl -1.901 -0.096 -1.355"}}, {"species": "SnH2Cl", "name": "chlorodihydridotin", "formula": "H2ClSn", "spin": "doublet", "⟨S²⟩_in_ωB97M-V": 0.752, "starts_relaxed": {"by the learned potential": 16, "by DFT, until clearly higher": 3}, "in_PBE0-D3(BJ)": {"bonds_to_the_centre": [{"ligand": "H", "count": 2, "distances_Å": {"Sn–H": 1.725}, "bond_order": 0.93, "relaxed_force_constant_N_per_m": 200, "ligand's_intrinsic_charge_e": -0.12}, {"ligand": "Cl", "count": 1, "distances_Å": {"Sn–Cl": 2.345}, "bond_order": 0.9, "relaxed_force_constant_N_per_m": 210, "ligand's_intrinsic_charge_e": -0.39}], "angles_degrees": {"Cl–Sn–H": [105], "H–Sn–H": [112]}, "centre's_charge_e": {"intrinsic": 0.64, "Bader": 1.21}, "centre's_intrinsic_spin_population": 0.79, "dipole_moment_D": 2.42, "highest_filled_level_eV": -6.64, "orbital_gap_eV": 2.98, "zero_point_energy_kJ_per_mol": 34.5, "entropy_at_298_K_J_per_mol_K": 287, "strongest_harmonic_infrared_bands_[cm⁻¹,km/mol]": [[361, 54], [552, 52], [675, 71], [1825, 88], [1875, 198]], "atoms_Å": "Sn 0.000 0.000 0.000; H 1.272 -0.967 -0.649; H 0.467 1.650 0.186; Cl -0.304 -0.792 2.186"}}, {"species": "H", "name": "hydrogen atom", "formula": "H", "smiles": "[H]", "spin": "doublet", "⟨S²⟩_in_ωB97M-V": 0.75}], "run_times": ["search over shapes, conformers and spins, with the learned potential OrbMol-v2, 2 runs (4 to 5 atoms): 20 s each on 4 vCPUs (AMD EPYC).", "PBE0-D3(BJ) relaxations and vibrations, in the DFT code, 3 runs (1 to 5 atoms): 4 to 135 s each on 4 vCPUs (AMD EPYC, Intel Xeon).", "single points in four functionals, with PBE0's charges and bond orders, in the DFT code, 3 runs (1 to 5 atoms): 7 to 39 s each on 4 vCPUs (AMD EPYC, Intel Xeon).", "PBE0 single points without and with spin–orbit coupling, in the DFT code, 3 runs (1 to 5 atoms): 3 to 19 s each on 4 vCPUs (AMD EPYC).", "CCSD(T) in a triple-zeta basis, and MP2 in a quadruple-zeta one, in the DFT code (5 atoms): 15 s on 8 vCPUs (AMD EPYC).", "CCSD(T) in a triple-zeta basis, and MP2 in a quadruple-zeta one, in the DFT code, 2 runs (1 to 4 atoms): 2 to 24 s each on 4 vCPUs (AMD EPYC).", "PBE0-D3(BJ) single points of the two unrelaxed fragments, in the DFT code (4 atoms): 6 s on 4 vCPUs (AMD EPYC)."]}